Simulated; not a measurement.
{"formula": "C4H5N3O2", "space_group": "P2_1/c", "property": "effective masses", "method": {"name": "r²SCAN+rVV10 without spin–orbit coupling or phonons, as the bare bands' conductivity masses, averaged over each edge's carriers at 300 K", "program": "The DFT code and BoltzTraP2 26.3.1"}, "notes": ["A carrier's mass is the harmonic mean over directions.", "The distance to the next band is the least at one k-point, among the states within 0.1 eV of the edge.", "Values are capped at 50 mₑ. A heavier mass is only rough, and the interpolation's noise can make it far too light.", "The remaining notes are on the crystal's structure and ground state.", "In a crystal of molecules, the gap in r²SCAN+rVV10 was typically 35 to 45% narrower than by G₀W₀ in our tests."], "caution": "Some of these results are doubtful; see the notes after them.", "values": {"electron_mass_mₑ": 2.9, "electron_masses_by_direction_mₑ": {"at 6° from a": 1.1, "at 6° from the normal to the ab plane": 10, "along b": 18}, "electron_density_of_states_mass_mₑ": 4.1, "effective_density_of_conduction_states_at_300_K_per_cm3": 2.1e+20, "conduction_bottom_at": "Γ", "distance_to_the_next_conduction_band_eV": 0.0, "hole_mass_mₑ": 8.0, "hole_masses_by_direction_mₑ": {"along a": 2.9, "along b": 36, "normal to the ab plane": "over 50"}, "hole_density_of_states_mass_mₑ": 9.9, "effective_density_of_valence_states_at_300_K_per_cm3": 7.8e+20, "valence_top_at": "Γ", "distance_to_the_next_valence_band_eV": 0.0}, "structure": {"cell": {"a": 3.772, "b": 17.745, "c": 8.123, "beta": 102.48}, "sites": [["C", "4e", -0.0019, 0.0982, 0.2643], ["C", "4e", 0.031, 0.0336, 0.7411], ["C", "4e", 0.17, 0.3349, 0.8554], ["C", "4e", 0.2801, 0.2208, 0.9139], ["H", "4e", -0.0096, 0.036, 0.8701], ["H", "4e", 0.1119, 0.579, 0.8353], ["H", "4e", 0.3195, 0.035, 0.7415], ["H", "4e", 0.2927, 0.7513, 0.8703], ["H", "4e", 0.2854, 0.1601, 0.9182], ["O", "4e", 0.127, 0.0346, 0.3397], ["O", "4e", 0.2347, 0.6026, 0.3649], ["N", "4e", 0.0652, 0.2358, 0.3025], ["N", "4e", 0.4352, 0.1631, 0.4924], ["N", "4e", 0.4996, 0.7362, 0.9732]], "relaxed_in": "r²SCAN+rVV10", "starting_structure": "a measured one from the Crystallography Open Database"}, "ground_state": {"method": "r²SCAN+rVV10", "program": "dft", "energy_above_hull_meV_per_atom": 243, "magnetic_order": "none"}, "notes_on_the_results": {"notes": ["Holes, whose edge lies at Γ: 2.94 mₑ along a, 36.5 along b and 99 normal to the ab plane, with a harmonic mean of 7.95. Their density-of-states mass, with all bands and valleys, is 9.89 mₑ. At the edge's own wavevector, the next band lies 0.02 eV lower. Among the states within 0.1 eV of the edge, that vertical distance falls to zero.", "The remaining notes are on the crystal's structure and ground state.", "Its volume ends 8% smaller than in the measured structure from which it began. The calculation leaves out thermal and zero-point expansion.", "Another structure of this formula, a measured one (COD 2007009) in space group P2_1, made of separate C₄H₅O₂N₃ molecules whose atoms are bonded differently, lies 75 meV per atom below the crystal."], "on_the_method": {"known_error": "We have no test on crystals of molecules or on bands as narrow as its holes', whose masses depend strongly on the functional, and whose real carriers often hop as small polarons."}}, "run_times": {"this_property": ["r²SCAN+rVV10 single point with band energies, 5 runs (56 atoms, 20 k-points): from 27 s (bands at 47 k-points) to 76 s (bands at 320 k-points) on 16 vCPUs (Intel Xeon), summing to 4.0 min.", "BoltzTraP2, band interpolation and Boltzmann transport (56 atoms, 12 bands, 216 irreducible k-points): 7 s on 4 vCPUs (AMD EPYC).", "Together these used 64 vCPU-minutes."]}}